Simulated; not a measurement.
{"fragment": "Rh(cyclo[C(CH2)CHCHCHCH])(chd)", "formula": "RhC12H14", "abbreviations": {"chd": "1,3-cyclohexadiene, C6H8"}, "face": "Rh(211)", "about": "Part of a network of reactions for the thermal atomic layer deposition of Rh on itself. The slab was cut from the crystal at rev-vdW-DF2's lattice (a = 3.811 Å), and is 8.4 Å thick, with its lowest 50% of atoms held. It has (111) terraces three atoms wide, between (100) steps. In rev-vdW-DF2's tests of this slab with Cl, CO and an adatom, a finer k-mesh than the energies' moved an energy of adsorption by up to 0.02 eV (1.3%), a wider cell (where the site was the same) by 0.006 eV (0.4%), and more held layers by 0.03 eV (1.7%), where the percentages are of those energies' mean size. The clean slab has no moment in rev-vdW-DF2, but r²SCAN+rVV10 has a magnetic state that is 2 meV an atom lower, which isn't used.", "method": "Plane-wave PAW DFT. rev-vdW-DF2 made the structures and vibrations, from starts that learned potentials proposed, and r²SCAN+rVV10, optB88-vdW and RPBE are single points on those structures. optB88-vdW is close kin to rev-vdW-DF2, so their agreement shows little, and RPBE has no dispersion, so it binds large fragments too weakly. A star marks what is adsorbed. Each fragment is alone in its cell on a clean face, where a film that grows is crowded and rough. Energies are electronic, with no zero-point energy unless they say so. The slab is Rh120, with its lowest 60 atoms held, in a cell of 1.78 nm² by 25 Å, with a dipole correction. Its k-mesh is 2×2 shifted for structures and 2×2 shifted for energies, which are extrapolated from a Gaussian smearing of 0.2 eV. Each energy had a search for lower electronic states. rev-vdW-DF2's also tested for a magnet, and the other methods have spin only where it found one. Free molecules and solids were relaxed in rev-vdW-DF2 too, in cells and meshes of their own, and each method has one cutoff for them and the slab. Atoms count as bonded within 1.22 times the sum of their covalent radii plus 0.1 Å, and hollows of different stacking aren't told apart. Wavenumbers are with the slab held still, so by the reduced mass the stretch of a bond to one of its atoms is too low, by up to about half where that atom is much the lighter.", "search": "The learned potential PET-MAD relaxed 112 starts, which were made by docking it at random sites. It then tried 96 changes to the lowest. Another learned potential relaxed 144 more starts. DFT relaxed 5 of the proposed structures.", "known_errors": ["Against 9 binding energies of H, O and small molecules on Ru, Rh and Ir, derived from measurements, the mean absolute error was 0.33 eV (29% of the mean size) in rev-vdW-DF2, 0.49 (43%) in r²SCAN+rVV10, 0.33 (29%) in optB88-vdW and 0.29 (25%) in RPBE. In rev-vdW-DF2, all of them were too strong. RPBE's error is mostly that of NH₃ and two alkanes, which it binds too weakly or not at all. In rev-vdW-DF2, 7 differences between them of over 0.2 eV (0.61 on average) were 25% off, and 100% had the right sign. So rev-vdW-DF2 missed our pass mark (0.2 eV and 25%, with differences under 50% off and 85% right in sign). Trends between faces are barely tested. No measured case had a halogen, a precursor or a large ligand, or was on Mo or a compound.", "In all 26 whole reactions that were checked against tabulated enthalpies (of metal halides, carbonyls and RuO₄), all four methods put the way from the gaseous precursor to the film too far uphill, by a mean 1.6 to 1.9 eV a molecule (47% to 57% of the mean size). Their spread doesn't show this error, and how it's shared among the steps is unknown.", "A random 75 early fragments were searched again, about three times as hard and from another seed. In rev-vdW-DF2 that found a state over 0.1 eV lower (3% of a mean formation energy) in 6 of them, by at most 0.8 eV. The larger ones among them had had about 50 to 65 starts on PET-MAD, where later ones have 112."], "first_starts_that_became_something_else_on_PET-MAD": {"Rh(chd)* + cyclo[C(CH2)CHCHCHCH]*": 4, "RhH(cyclo[C(CH2)CHCHCHCH])(cyclo[CCHCH2CH2CHCH])*": 3, "Rh(cyclo[C(CH2)CHCHCHCH])(cyclo[CCHCH2CH2CHCH])* + H*": 2, "Rh(cyclo[CH(CCH2)CHCHCH])(chd)*": 1, "others": 4}, "formation_energy_eV": {"reaction": "Rh(solid) + 12 CH4(g) → Rh(cyclo[C(CH2)CHCHCHCH])(chd)* + 17 H2(g)", "rev-vdW-DF2": 8.88, "r²SCAN+rVV10": 9.87, "optB88-vdW": 9.0, "RPBE": 13.42, "range": "4.54 eV, 44% of their mean size (0.99 eV without RPBE)", "signs": "agree"}, "in_rev-vdW-DF2": {"bonded": "Rh to 5 Rh; C to 1 Rh (×9)", "bonds_to_the_slab_Å": {"Rh1–Rh(s)": [2.57, 2.58, 2.61, 2.63, 2.68], "C2–Rh(s)": [2.16], "C5–Rh(s)": [2.25], "C6–Rh(s)": [2.14], "C8–Rh(s)": [2.14], "C10–Rh(s)": [2.35], "C12–Rh(s)": [2.14], "C14–Rh(s)": [2.28], "C18–Rh(s)": [2.12], "C26–Rh(s)": [2.17]}, "own_bonds_Å": {"C2–C5": 1.46, "C5–C6": 1.49, "C6–C8": 1.49, "C8–C10": 1.43, "C5–C12": 1.45, "C10–C12": 1.46, "Rh1–C16": 2.12, "C14–C16": 1.46, "C16–C18": 1.48, "C18–C20": 1.52, "C20–C23": 1.53, "C14–C26": 1.43, "C23–C26": 1.51}, "bader_charge_e": -0.36, "bader_charges_e": {"Rh1": 0.13, "C2": -0.1, "C5": -0.07, "C6": -0.12, "C8": -0.09, "C10": -0.08, "C12": -0.09, "C14": -0.09, "C16": -0.1, "C18": -0.08, "C20": 0.05, "C23": 0.04, "C26": -0.08}, "work_function_eV": {"clean": 5.14, "with_it": 4.28}, "d_band_centre_of_the_bonded_atoms_when_clean_eV": -1.74, "largest_move_of_a_slab_atom_Å": 0.18, "wavenumbers_cm-1": "80 84 96 99 112 132 143 160 166 213 240 270 318 326 351 382 386 416 450 512 523 573 577 584 617 650 717 738 753 772 774 793 812 836 845 850 883 895 904 915 925 952 971 977 993 997 1029 1046 1068 1113 1119 1129 1188 1189 1228 1249 1286 1303 1304 1325 1329 1363 1366 1384 1409 1413 1419 2549 2664 2864 2914 2937 2948 2963 2969 3009 3021 3054 3079 3083 3112", "poses_and_their_eV_above_it_on_the_structures_mesh": [["Rh to 5 Rh; C to 1 Rh (×9)", 0.0], ["Rh to 5 Rh; C to 1 Rh (×6); C to 2 Rh", 0.03], ["Rh to 5 Rh; C to 1 Rh (×7)", 0.03]], "structure_Å": "Rh1 0.00 0.00 0.79; C2 1.88 3.06 1.59; H3 2.16 4.01 2.05; H4 0.84 2.78 1.79; C5 2.85 1.98 1.75; C6 2.47 0.55 1.58; H7 1.52 0.26 2.12; C8 3.67 -0.25 1.92; H9 3.59 -1.26 2.35; C10 4.74 0.66 2.19; H11 5.70 0.39 2.64; C12 4.25 2.03 2.12; H13 4.76 2.88 2.57; C14 -1.96 0.80 2.40; H15 -1.51 1.72 2.77; C16 -1.19 -0.43 2.49; H17 -0.38 -0.46 3.25; C18 -1.92 -1.68 2.20; H19 -1.37 -2.58 2.54; C20 -3.37 -1.69 2.68; H21 -3.34 -1.69 3.79; H22 -3.88 -2.62 2.38; C23 -4.17 -0.47 2.23; H24 -5.00 -0.27 2.94; H25 -4.73 -0.71 1.28; C26 -3.35 0.79 2.08; H27 -3.89 1.73 2.25; Rh(s) 0.46 -1.27 -1.41; Rh(s) -0.09 1.44 -1.39; Rh(s) 2.27 0.49 -0.55; Rh(s) -1.76 -1.74 0.09; Rh(s) -2.35 1.00 0.16; Rh(s) 1.80 3.21 -0.56; Rh(s) 4.22 2.31 0.00; Rh(s) 4.73 -0.37 0.07"}, "notes_on_the_results": {"doubts": ["It has a ring that lies on the slab, and holds its Rh by only one carbon, so it's well on the way to splitting."]}, "run_times": ["a search for a fragment's poses with the learned potential PET-MAD (147 atoms): 3,297 s on 16 vCPUs (Intel Xeon).", "relaxations with a learned potential, and not DFT (147 atoms): 40 s on one shared H100.", "rev-vdW-DF2 relaxation of a slab, 6 runs (120 to 147 atoms): 124 to 1,676 s each on 16 vCPUs (AMD EPYC, Intel Xeon).", "rev-vdW-DF2 single point on a slab, with a search for lower electronic states, 4 runs (120 to 147 atoms): 351 to 1,031 s each on 16 vCPUs (AMD EPYC, Intel Xeon).", "r²SCAN+rVV10 single point on a slab, with a search for lower electronic states, 2 runs (120 to 147 atoms): 295 to 395 s each on 16 vCPUs (AMD EPYC).", "optB88-vdW single point on a slab, with a search for lower electronic states, 2 runs (120 to 147 atoms): 85 to 152 s each on 16 vCPUs (AMD EPYC, Intel Xeon).", "RPBE single point on a slab, with a search for lower electronic states, 2 runs (120 to 147 atoms): 173 to 174 s each on 16 vCPUs (Intel Xeon).", "rev-vdW-DF2 force constants of an adsorbate by finite differences in the DFT code, 5 runs (147 atoms): 1,707 to 4,105 s each on 16 vCPUs (AMD EPYC, Intel Xeon)."]}